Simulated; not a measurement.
{"layers_of": "N", "formula": "N", "series": "Only the coverage changes.", "face": "Co(0001)", "about": "Part of a network of reactions for the thermal atomic layer deposition of Co on itself. The slab was cut from the crystal at rev-vdW-DF2's lattice (a = 2.478, c = 4.003 Å), and is 6.0 Å thick, with its lowest 50% of atoms held. It's a magnet in rev-vdW-DF2, with up to 1.7 μB on an atom, and the learned potentials that proposed its structures take no spin. In rev-vdW-DF2's tests of this slab with Cl, CO and an adatom, a finer k-mesh than the energies' moved an energy of adsorption by up to 0.02 eV (1.2%), a wider cell (where the site was the same) by 0.01 eV (0.7%), and more held layers by 0.02 eV (0.9%), where the percentages are of those energies' mean size. r²SCAN+rVV10 makes the clean slab a stronger magnet than rev-vdW-DF2 does (1.80 μB an atom against 1.67), and can stand apart on it: counted from CH₄ and H₂, it puts a C atom 0.67 eV higher, against at most 0.13 on the pure metals without spin.", "method": "Plane-wave PAW DFT in our DFT code. rev-vdW-DF2 made the structures and vibrations, from starts that learned potentials proposed, and r²SCAN+rVV10, optB88-vdW and RPBE are single points on those structures. optB88-vdW is close kin to rev-vdW-DF2, so their agreement shows little. RPBE has no dispersion, so it binds large fragments too weakly, to the slab and to each other. A star marks what is adsorbed. Energies are electronic, with no zero-point energy unless they say so. PET-MAD ran with D3 dispersion. The slab is Co64, with its lowest 32 atoms held, in a cell of 0.85 nm² by 20 Å, with a dipole correction. Its k-mesh is 2×2 shifted for structures and 3×3 shifted for energies, which are extrapolated from a Gaussian smearing of 0.2 eV. Each energy had a search for lower electronic states. rev-vdW-DF2's also tested for a magnet, and the other methods have spin only where it found one. Each layer is the lowest that was found with every copy whole and touching the slab, and with no atom of the slab over about 1.8 Å from its site. It has to repeat with the cell, so an order that doesn't fit is missed. Copies may not come within bonding distance, of about 1.25 single bonds, except by metal, Si or B atoms, or as bare P. Nothing here tests a layer against breaking up, or against a compound of the film.", "known_errors": ["Against 9 binding energies of H, O and small molecules on Ru, Rh and Ir, derived from measurements, the mean absolute error was 0.33 eV (29% of the mean size) in rev-vdW-DF2, 0.49 (43%) in r²SCAN+rVV10, 0.33 (29%) in optB88-vdW and 0.29 (25%) in RPBE. In rev-vdW-DF2, all of them were too strong. RPBE's error is mostly that of NH₃ and two alkanes, which it binds too weakly or not at all. In rev-vdW-DF2, 7 differences between them of over 0.2 eV (0.61 on average) were 25% off, and 100% had the right sign. So rev-vdW-DF2 missed our pass mark (0.2 eV and 25%, with differences under 50% off and 85% right in sign). Trends between faces are barely tested. No measured case had a halogen, a precursor or a large ligand, or was on Mo or a compound.", "Against the 7 densest layers seen in vacuum on Ru and Rh, the mean absolute error was 0.10 of a layer (17% of the mean size) in rev-vdW-DF2, 0.14 (23%) in r²SCAN+rVV10, 0.10 (17%) in optB88-vdW and 0.08 (14%) in RPBE. Ours end where one more molecule binds by under 30 kT, partly at assumed temperatures, and Cl's and Br's were 56% and 31% too dense in rev-vdW-DF2, though slow sticking may limit the measured ones. Against 2 measured falls of binding with coverage on Ru, the mean absolute error was 0.18 eV (41% of the mean size) in rev-vdW-DF2, 0.15 (34%) in r²SCAN+rVV10, 0.18 (40%) in optB88-vdW and 0.07 (16%) in RPBE. So rev-vdW-DF2 met our pass mark (20% in the layers, and 0.2 eV and 50% in the falls). No measured case was of a large ligand, or on Mo or a compound.", "For 42 random fragments and faces, a search twice as long from another seed differed by 0.010 eV a copy on average over 216 counts (4% of their mean change with coverage), and 0.24 at worst, where no atom of the slab had moved by over 0.8 Å. Where one had, it was 0.037 eV a copy on average over 69 counts (11% of their mean change with coverage), and 0.23 at worst.", "In 54 random cases with no spin in the narrower cells, VASP's r²SCAN+rVV10 gave the changes in a copy's mean energy with coverage within 0.011 eV of this program's on average (2.4% of their mean size), and 0.05 eV at worst."], "search": "At each count the learned potential PET-MAD began 64 to 112 relaxations, of ordered and random arrangements and of changes to the lowest. Another learned potential also ranked the lowest, with short anneals. DFT relaxed up to 4 of each count, and a lower one may exist.", "reaction": "½ N2(g) → N*", "how_to_read": "A further copy's energy is the mean for those added since the row before. Structures have z from the clean slab's highest atom. Only the last listed copy vibrates, with everything else still, and it needn't be a typical one.", "clean_face_in_rev-vdW-DF2": {"sides_Å": [[9.91, 0.0], [-4.96, 8.58]], "repeats_of_its_smallest_cell": 16, "work_function_eV": 5.21, "highest_atoms_Å": "Co 0.00 1.43 -1.94; Co -1.24 3.57 -1.94; Co -2.48 5.72 -1.94; Co -3.72 7.87 -1.94; Co 2.48 1.43 -1.94; Co 1.24 3.57 -1.94; Co 0.00 5.72 -1.94; Co -1.24 7.87 -1.94; Co 4.96 1.43 -1.94; Co 3.72 3.57 -1.94; Co 2.48 5.72 -1.94; Co 1.24 7.87 -1.94; Co 7.44 1.43 -1.94; Co 6.20 3.58 -1.94; Co 4.96 5.72 -1.94; Co 3.72 7.87 -1.94; Co 1.24 0.71 0.00; Co 0.00 2.86 0.00; Co -1.24 5.01 0.00; Co -2.48 7.15 0.00; Co 3.72 0.72 0.00; Co 2.47 2.86 0.00; Co 1.24 5.01 0.00; Co 0.00 7.15 0.00; Co 6.19 0.71 0.00; Co 4.95 2.86 0.00; Co 3.72 5.01 0.00; Co 2.48 7.15 0.00; Co 8.67 0.71 0.00; Co 7.43 2.86 0.00; Co 6.19 5.01 0.00; Co 4.95 7.15 0.00"}, "layers": [{"copies": 1, "per_nm²": 1.2, "each_further_copy_eV": {"rev-vdW-DF2": -0.59, "r²SCAN+rVV10": -0.17, "optB88-vdW": -0.54, "RPBE": 0.03, "range": "0.62 eV, 186% of their mean size (0.42 eV without RPBE)", "signs": "too near zero to tell"}, "in_rev-vdW-DF2": {"copies_by_their_bonds": {"N to 3 Co": 1}, "bonds_to_the_slab_Å": {"N–Co": "1.75 to 1.76"}, "mean_bader_charge_e": -0.86, "work_function_eV": 5.29, "moment_of_the_cell_μB": {"clean": 106.89, "with_it": 104.36}, "largest_move_of_a_slab_atom_Å": 0.09, "the_last_copy's_wavenumbers_cm-1": "476 490 540", "structure_Å": "N 4.95 1.43 0.98"}}, {"copies": 4, "per_nm²": 4.7, "each_further_copy_eV": {"rev-vdW-DF2": -0.56, "r²SCAN+rVV10": -0.21, "optB88-vdW": -0.5, "RPBE": 0.04, "range": "0.60 eV, 183% of their mean size (0.35 eV without RPBE)", "signs": "differ, but only by RPBE's"}, "mean_of_all_copies_eV": {"rev-vdW-DF2": -0.57, "r²SCAN+rVV10": -0.2, "optB88-vdW": -0.51, "RPBE": 0.04}, "in_rev-vdW-DF2": {"copies_by_their_bonds": {"N to 3 Co": 4}, "bonds_to_the_slab_Å": {"N–Co": "1.76"}, "to_the_nearest_other_copy_Å": "4.96", "mean_bader_charge_e": -0.85, "work_function_eV": 5.69, "moment_of_the_cell_μB": {"clean": 106.89, "with_it": 97.33}, "largest_move_of_a_slab_atom_Å": 0.06, "the_last_copy's_wavenumbers_cm-1": "465 467 554", "structure_Å": "N 1.24 3.58 1.00; N -1.24 7.87 1.00; N 3.72 7.87 1.00; N 6.20 3.58 1.00"}}, {"copies": 6, "per_nm²": 7.1, "each_further_copy_eV": {"rev-vdW-DF2": -0.07, "r²SCAN+rVV10": 0.06, "optB88-vdW": -0.03, "RPBE": 0.41, "range": "0.48 eV, 337% of their mean size (0.13 eV without RPBE)", "signs": "differ"}, "mean_of_all_copies_eV": {"rev-vdW-DF2": -0.4, "r²SCAN+rVV10": -0.12, "optB88-vdW": -0.35, "RPBE": 0.16}, "in_rev-vdW-DF2": {"copies_by_their_bonds": {"N to 3 Co": 6}, "bonds_to_the_slab_Å": {"N–Co": "1.74 to 1.76"}, "to_the_nearest_other_copy_Å": "3.04 to 3.05", "mean_bader_charge_e": -0.81, "work_function_eV": 6.0, "moment_of_the_cell_μB": {"clean": 106.89, "with_it": 93.81}, "largest_move_of_a_slab_atom_Å": 0.24, "the_last_copy's_wavenumbers_cm-1": "491 500 579", "structure_Å": "N 8.62 2.18 1.15; N 2.41 0.04 1.18; N 5.07 1.52 1.04; N 1.35 3.67 1.04; N -2.50 5.58 1.04; N 3.69 7.72 1.04"}}, {"copies": 8, "per_nm²": 9.4, "each_further_copy_eV": {"rev-vdW-DF2": 0.1, "r²SCAN+rVV10": 0.33, "optB88-vdW": 0.14, "RPBE": 0.62, "range": "0.52 eV, 175% of their mean size (0.23 eV without RPBE)", "signs": "agree"}, "mean_of_all_copies_eV": {"rev-vdW-DF2": -0.28, "r²SCAN+rVV10": 0.0, "optB88-vdW": -0.23, "RPBE": 0.28}, "in_rev-vdW-DF2": {"copies_by_their_bonds": {"N to 3 Co": 8}, "bonds_to_the_slab_Å": {"N–Co": "1.71 to 1.76"}, "to_the_nearest_other_copy_Å": "2.99", "mean_bader_charge_e": -0.77, "work_function_eV": 6.26, "moment_of_the_cell_μB": {"clean": 106.89, "with_it": 89.67}, "largest_move_of_a_slab_atom_Å": 0.2, "the_last_copy's_wavenumbers_cm-1": "518 526 589", "structure_Å": "N 1.18 6.47 1.15; N 8.61 2.18 1.15; N 4.90 4.33 1.15; N 2.42 0.03 1.15; N 5.11 1.34 1.07; N 1.39 3.49 1.07; N -2.33 5.63 1.07; N 3.87 7.78 1.07"}}, {"copies": 9, "per_nm²": 10.6, "each_further_copy_eV": {"rev-vdW-DF2": 0.95, "r²SCAN+rVV10": 1.1, "optB88-vdW": 1.0, "RPBE": 1.54, "range": "0.59 eV, 51% of their mean size (0.15 eV without RPBE)", "signs": "agree"}, "mean_of_all_copies_eV": {"rev-vdW-DF2": -0.14, "r²SCAN+rVV10": 0.12, "optB88-vdW": -0.09, "RPBE": 0.42}, "in_rev-vdW-DF2": {"copies_by_their_bonds": {"N to 3 Co": 9}, "bonds_to_the_slab_Å": {"N–Co": "1.71 to 1.81"}, "to_the_nearest_other_copy_Å": "2.59 to 2.88", "mean_bader_charge_e": -0.74, "work_function_eV": 6.35, "moment_of_the_cell_μB": {"clean": 106.89, "with_it": 87.74}, "largest_move_of_a_slab_atom_Å": 0.34, "the_last_copy's_wavenumbers_cm-1": "457 538 602", "structure_Å": "N -3.47 7.87 1.11; N 0.20 5.63 1.05; N 7.40 1.53 1.08; N 3.55 7.77 1.10; N -2.43 4.36 1.14; N 4.83 5.48 1.08; N -0.01 8.49 1.18; N 1.06 2.22 1.16; N 3.80 2.36 1.16"}}, {"copies": 10, "per_nm²": 11.8, "each_further_copy_eV": {"rev-vdW-DF2": 0.86, "r²SCAN+rVV10": 0.75, "optB88-vdW": 0.93, "RPBE": 1.39, "range": "0.64 eV, 65% of their mean size (0.18 eV without RPBE)", "signs": "agree"}, "mean_of_all_copies_eV": {"rev-vdW-DF2": -0.04, "r²SCAN+rVV10": 0.18, "optB88-vdW": 0.01, "RPBE": 0.51}, "in_rev-vdW-DF2": {"copies_by_their_bonds": {"N to 3 Co": 10}, "bonds_to_the_slab_Å": {"N–Co": "1.70 to 1.80"}, "to_the_nearest_other_copy_Å": "2.57 to 2.82", "mean_bader_charge_e": -0.72, "work_function_eV": 6.43, "moment_of_the_cell_μB": {"clean": 106.89, "with_it": 86.64}, "largest_move_of_a_slab_atom_Å": 0.51, "the_last_copy's_wavenumbers_cm-1": "516 566 618", "structure_Å": "N 7.40 1.46 1.06; N 3.85 3.33 1.09; N 1.11 2.42 1.20; N -2.49 8.38 1.20; N 5.04 0.00 1.17; N 9.70 -0.07 1.22; N 2.48 5.88 1.08; N -2.46 4.26 1.13; N 5.13 5.79 1.12; N -0.09 5.70 1.08"}}, {"copies": 12, "per_nm²": 14.1, "each_further_copy_eV": {"rev-vdW-DF2": 1.38, "r²SCAN+rVV10": 1.44, "optB88-vdW": 1.48, "RPBE": 1.98, "range": "0.60 eV, 38% of their mean size (0.10 eV without RPBE)", "signs": "agree"}, "mean_of_all_copies_eV": {"rev-vdW-DF2": 0.2, "r²SCAN+rVV10": 0.39, "optB88-vdW": 0.25, "RPBE": 0.76}, "in_rev-vdW-DF2": {"copies_by_their_bonds": {"N to 3 Co": 12}, "bonds_to_the_slab_Å": {"N–Co": "1.70 to 1.80"}, "to_the_nearest_other_copy_Å": "2.40 to 2.67", "mean_bader_charge_e": -0.66, "work_function_eV": 6.66, "moment_of_the_cell_μB": {"clean": 106.89, "with_it": 85.95}, "largest_move_of_a_slab_atom_Å": 0.34, "the_last_copy's_wavenumbers_cm-1": "521 570 607", "structure_Å": "N -3.63 7.84 1.15; N 1.28 6.41 1.22; N 0.09 1.55 1.16; N 4.96 0.15 1.18; N 2.48 4.23 1.15; N 2.68 1.55 1.05; N -1.38 6.37 1.18; N -1.12 3.71 1.10; N 6.00 3.51 1.05; N 3.63 7.82 1.20; N 4.93 5.66 1.15; N 7.36 1.42 1.21"}}, {"copies": 13, "per_nm²": 15.3, "each_further_copy_eV": {"rev-vdW-DF2": 2.34, "r²SCAN+rVV10": 2.35, "optB88-vdW": 2.45, "RPBE": 2.96, "range": "0.62 eV, 25% of their mean size (0.11 eV without RPBE)", "signs": "agree"}, "mean_of_all_copies_eV": {"rev-vdW-DF2": 0.36, "r²SCAN+rVV10": 0.54, "optB88-vdW": 0.42, "RPBE": 0.93}, "in_rev-vdW-DF2": {"copies_by_their_bonds": {"N to 3 Co": 13}, "bonds_to_the_slab_Å": {"N–Co": "1.70 to 1.80"}, "to_the_nearest_other_copy_Å": "2.42 to 2.55", "mean_bader_charge_e": -0.63, "work_function_eV": 6.82, "moment_of_the_cell_μB": {"clean": 106.89, "with_it": 86.2}, "largest_move_of_a_slab_atom_Å": 0.41, "the_last_copy's_wavenumbers_cm-1": "511 561 604", "structure_Å": "N 4.83 5.64 1.19; N 7.38 1.35 1.25; N 4.96 1.44 1.12; N -2.38 5.71 1.13; N -1.02 3.70 1.12; N 2.44 4.23 1.13; N 2.52 1.53 1.10; N 1.16 6.44 1.13; N 0.04 1.53 1.12; N -3.73 7.87 1.17; N 3.57 7.80 1.19; N -1.13 7.86 1.11; N 6.10 3.57 1.24"}}, {"copies": 14, "per_nm²": 16.5, "each_further_copy_eV": {"rev-vdW-DF2": 2.28, "r²SCAN+rVV10": 2.21, "optB88-vdW": 2.38, "RPBE": 2.86, "range": "0.65 eV, 27% of their mean size (0.17 eV without RPBE)", "signs": "agree"}, "mean_of_all_copies_eV": {"rev-vdW-DF2": 0.5, "r²SCAN+rVV10": 0.66, "optB88-vdW": 0.56, "RPBE": 1.07}, "in_rev-vdW-DF2": {"copies_by_their_bonds": {"N to 3 Co": 14}, "bonds_to_the_slab_Å": {"N–Co": "1.70 to 1.79"}, "to_the_nearest_other_copy_Å": "2.35 to 2.74", "mean_bader_charge_e": -0.61, "work_function_eV": 6.98, "moment_of_the_cell_μB": {"clean": 106.89, "with_it": 87.03}, "largest_move_of_a_slab_atom_Å": 0.28, "the_last_copy's_wavenumbers_cm-1": "516 567 606", "structure_Å": "N -1.27 7.89 1.17; N 4.95 4.29 1.08; N 1.35 3.57 1.17; N -1.35 3.57 1.17; N -3.78 7.78 1.17; N -2.59 5.66 1.12; N 2.58 5.66 1.13; N 0.00 1.43 1.34; N 0.00 5.69 1.18; N 3.78 7.78 1.17; N 4.95 1.55 1.12; N 2.53 1.53 1.17; N 1.26 7.88 1.18; N 7.38 1.53 1.17"}}], "denser_layers": "The search stopped once further copies bound over 3.5 eV more weakly than a lone one on PET-MAD. The last rows may lie past any real saturation.", "whether_the_methods_agree_on_further_copies": {"margin_eV": 0.05, "on_each_member's_sign": {"agree": 6, "disagree": 1, "too_close_to_tell": 2}, "on_each_pair's_order": {"agree": 35, "disagree": 0, "too_close_to_tell": 1}}, "at_equilibrium": {"about": "Which of these counts, or none, has the lowest free energy under 10 Pa of N2 as an ideal gas. Every copy is given the last one's harmonic vibrations, or the nearest row's where that copy isn't bound as most are, with modes under 50 cm⁻¹ raised to that. The entropy of their arrangement is left out, so it's rough, and it says nothing of how fast the layer forms, or of whether it reacts instead.", "°C": [200, 300, 400], "copies": {"rev-vdW-DF2": [0, 0, 0], "r²SCAN+rVV10": [0, 0, 0], "optB88-vdW": [0, 0, 0], "RPBE": [0, 0, 0]}, "the_next_lowest_in_rev-vdW-DF2": ["1, at +0.02 eV a cell", "1, at +0.15 eV a cell", "1, at +0.28 eV a cell"]}, "doubts": ["Some of these results are doubtful; see the notes after them."], "notes_on_the_results": {"doubts": ["The layer of 4 changes the cell's moment by -9.6 μB in rev-vdW-DF2, but by -3.9 in r²SCAN+rVV10, so their magnetic states may differ.", "The layer of 6 changes the cell's moment by -13.1 μB in rev-vdW-DF2, but by -6.3 in r²SCAN+rVV10, so their magnetic states may differ.", "The layer of 8 changes the cell's moment by -17.2 μB in rev-vdW-DF2, but by -8.1 in r²SCAN+rVV10, so their magnetic states may differ.", "The layer of 9 changes the cell's moment by -19.2 μB in rev-vdW-DF2, but by -12.6 in r²SCAN+rVV10, so their magnetic states may differ.", "The layer of 10 changes the cell's moment by -20.2 μB in rev-vdW-DF2, but by -13.5 in r²SCAN+rVV10, so their magnetic states may differ.", "The layer of 12 changes the cell's moment by -20.9 μB in rev-vdW-DF2, but by -16.2 in r²SCAN+rVV10, so their magnetic states may differ.", "The layer of 13 changes the cell's moment by -20.7 μB in rev-vdW-DF2, but by -17.3 in r²SCAN+rVV10, so their magnetic states may differ.", "The layer of 14 changes the cell's moment by -19.9 μB in rev-vdW-DF2, but by -17.3 in r²SCAN+rVV10, so their magnetic states may differ."]}, "run_times": ["a search for a fragment's layers with the learned potential PET-MAD (78 atoms): 2,470 s on 16 vCPUs (Intel Xeon).", "anneals by molecular dynamics, and relaxations with a learned potential, and not DFT, 9 runs (65 to 78 atoms): 73 to 146 s each on one shared H100.", "relaxations with a learned potential, and not DFT, 9 runs (65 to 78 atoms): 1 to 2 s each on one shared H100.", "rev-vdW-DF2 relaxation of a slab in our DFT code, 33 runs (64 to 78 atoms): 82 to 477 s each on 16 vCPUs (AMD EPYC, Intel Xeon).", "rev-vdW-DF2 single point on a slab in our DFT code, with a search for lower electronic states, 11 runs (64 to 78 atoms): 148 to 456 s each on 16 vCPUs (AMD EPYC, Intel Xeon).", "r²SCAN+rVV10 single point on a slab in our DFT code, with a search for lower electronic states, 10 runs (64 to 78 atoms): 214 to 1,048 s each on 16 vCPUs (AMD EPYC, Intel Xeon).", "optB88-vdW single point on a slab in our DFT code, with a search for lower electronic states, 10 runs (64 to 78 atoms): 120 to 589 s each on 16 vCPUs (AMD EPYC, Intel Xeon).", "RPBE single point on a slab in our DFT code, with a search for lower electronic states, 10 runs (64 to 78 atoms): 110 to 464 s each on 16 vCPUs (AMD EPYC, Intel Xeon).", "rev-vdW-DF2 force constants of an adsorbate by finite differences in our DFT code, 9 runs (65 to 78 atoms): 103 to 286 s each on 16 vCPUs (AMD EPYC, Intel Xeon)."]}